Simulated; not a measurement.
{"fragment": "SiH4", "formula": "SiH4", "covered_by": "Si*, 12 in the cell, or 8.8 a nm²", "face": "C54-TiSi₂(111)", "about": "Part of a network of reactions for the thermal atomic layer deposition of TiSi2 on itself. The slab was cut from the crystal at rev-vdW-DF2's lattice (a = 4.805, b = 8.267, c = 8.541 Å), and is 6.9 Å thick, with its lowest 42% of atoms held and Si outermost. In rev-vdW-DF2 it had the lowest surface energy of 26 endings of 9 low-index faces that aren't polar, each in its smallest cell, at chemical potentials midway between those of the film's equilibria with its two neighbouring solids. In rev-vdW-DF2's tests of this slab with Cl, CO and an adatom, a finer k-mesh than the energies' moved an energy of adsorption by up to 0.01 eV (1.1%), a wider cell (where the site was the same) by 0.006 eV (0.5%), and more held layers by 0.04 eV (3.5%), where the percentages are of those energies' mean size. The film is taken to be this form of the crystal, though it may grow in another, or be amorphous.", "method": "Plane-wave PAW DFT in our DFT code. rev-vdW-DF2 made the structures and vibrations, from starts that learned potentials proposed, and r²SCAN+rVV10, optB88-vdW and RPBE are single points on those structures. optB88-vdW is close kin to rev-vdW-DF2, so their agreement shows little. RPBE has no dispersion, so it binds large fragments too weakly, to the slab and to each other. A star marks what is adsorbed. Energies are electronic, with no zero-point energy unless they say so. PET-MAD ran with D3 dispersion. The slab is Ti24Si48, with its lowest 30 atoms held, in a cell of 1.36 nm² by 25 Å, with a dipole correction. Its k-mesh is 2×2 shifted for structures and 3×3 for energies, which are extrapolated from a Gaussian smearing of 0.2 eV. Each energy had a search for lower electronic states. rev-vdW-DF2's also tested for a magnet, and the other methods have spin only where it found one. In a bond or a structure the slab's atoms are marked (s) and the layer's (l), and z is from the slab's highest atom under the layer alone. Atoms count as bonded within 1.22 times the sum of their covalent radii plus 0.1 Å, and hollows of different stacking aren't told apart. Wavenumbers are with the slab held still, so by the reduced mass the stretch of a bond to one of its atoms is too low, by up to about half where that atom is much the lighter. The layer is held still too, so the stretch of a heavy atom's bond to one of its light atoms can be several times too low. The layer serves as the surface. Its atoms stay near their places in the lowest arrangement found in which all touch the slab, and none of the slab's moves by over about 1.8 Å. Each energy is taken against that layer alone. Whatever the equation names is added to the whole layer. Whether such a layer would form, or last at a process's temperature, isn't tested here.", "the_layer_alone_in_rev-vdW-DF2": {"copies_by_their_bonds": {"Si to 4 Si and 2 Ti": 6, "Si to 2 Si and 1 Ti": 6}, "contacts_of_bonding_length_between_copies": {"Si–Si": 12}, "it_rebuilds_the_face": "It moves atoms of the slab by up to about 1.2 Å."}, "known_errors": ["Against 9 binding energies of H, O and small molecules on Ru, Rh and Ir, derived from measurements, the mean absolute error was 0.33 eV (29% of the mean size) in rev-vdW-DF2, 0.49 (43%) in r²SCAN+rVV10, 0.33 (29%) in optB88-vdW and 0.29 (25%) in RPBE. In rev-vdW-DF2, all of them were too strong. RPBE's error is mostly that of NH₃ and two alkanes, which it binds too weakly or not at all. In rev-vdW-DF2, 7 differences between them of over 0.2 eV (0.61 on average) were 25% off, and 100% had the right sign. So rev-vdW-DF2 missed our pass mark (0.2 eV and 25%, with differences under 50% off and 85% right in sign). Trends between faces are barely tested. No measured case had a halogen, a precursor or a large ligand, or was on Mo or a compound.", "That check is of clean faces. Among spectators only two values were checked, water's binding among O on Ru and CO's barrier to burning among O on Rh (with 0.44 of a layer, against the measured 0.5), and the mean absolute error was 0.18 eV (20% of the mean size) in rev-vdW-DF2, 0.33 (37%) in r²SCAN+rVV10, 0.18 (21%) in optB88-vdW and 0.27 (30%) in RPBE. These are too few for a pass.", "A lower arrangement may exist. A fragment that is no step's reactant has seldom had such a start.", "Of 161 random states and tops on covered faces, a search twice as long from another seed found one lower by over 0.1 eV for 29 (18%), by 1.12 eV at most, and only a higher one for 25. It found one for 1 of the 2 that had none.", "In 14 random cases with no spin in the narrower cells, VASP's r²SCAN+rVV10 gave the saddles' heights over their two ends within 0.008 eV of this program's on average (1.0% of their mean size), and 0.04 eV at worst."], "search": "The learned potential PET-MAD relaxed 32 starts, and then 16 changes to the lowest. The starts brought the free molecule down onto the layer, so a lower form may lie behind a barrier. Another learned potential relaxed the lowest again, with more starts. DFT relaxed 5 of the proposed structures.", "reaction": "SiH4(g) → SiH4*", "its_energy_eV": {"covered": {"rev-vdW-DF2": -0.22, "r²SCAN+rVV10": -0.21, "optB88-vdW": -0.28, "RPBE": 0.13, "range": "0.41 eV, 195% of their mean size (0.07 eV without RPBE)", "signs": "differ, but only by RPBE's"}, "clean": {"rev-vdW-DF2": -0.2, "r²SCAN+rVV10": -0.19, "optB88-vdW": -0.25, "RPBE": 0.1}}, "rise_from_the_clean_face_eV": {"rev-vdW-DF2": -0.03, "r²SCAN+rVV10": -0.02, "optB88-vdW": -0.03, "RPBE": 0.03, "range": "0.06 eV, of values near zero (0.01 eV without RPBE)", "signs": "too near zero to tell"}, "in_rev-vdW-DF2": {"bonded": "no bond to the slab", "bonded_on_the_clean_face": "no bond to the slab", "bonds_to_the_slab_Å": "none, and the nearest contact is 3.13 Å", "own_bonds_Å": {"Si1–H2": 1.49, "Si1–H3": 1.49, "Si1–H4": 1.49, "Si1–H5": 1.49}, "bader_charge_e": -0.03, "bader_charges_e": {"Si1": 2.61, "H2": -0.67, "H3": -0.66, "H4": -0.65, "H5": -0.66}, "work_function_eV": {"the_layer_alone": 5.03, "with_it": 5.0}, "wavenumbers_cm-1": "37 39 61 118 127 139 865 872 880 935 939 2151 2163 2171 2173", "structure_Å": "Si1 0.00 0.00 4.01; H2 -0.72 -0.50 2.80; H3 1.14 0.87 3.58; H4 0.52 -1.16 4.79; H5 -0.95 0.79 4.85"}, "doubts": ["Some of these results are doubtful; see the notes after them."], "notes_on_the_results": {"doubts": ["SiH4* on the clean face has a pose 0.14 eV lower in rev-vdW-DF2 that counts as broken, though its Si–H distance is only 1.97 Å, so its energy depends on where a bond is taken to end.", "In rev-vdW-DF2 4 of 6 starts of SiH4* on the clean face didn't stay as they were. The lowest of those became SiH3* + H*, 0.14 eV below the given state, which may be short-lived."]}, "run_times": ["a search for a fragment's layers with the learned potential PET-MAD (102 atoms): 2,171 s on 16 vCPUs (AMD EPYC).", "anneals by molecular dynamics, and relaxations with a learned potential, and not DFT (84 atoms): 143 s on one shared H100.", "relaxations with a learned potential, and not DFT, 2 runs (84 to 89 atoms): 1 to 12 s each on one shared H100.", "rev-vdW-DF2 relaxation of a slab in our DFT code, 7 runs (84 to 89 atoms): 62 to 352 s each on 16 vCPUs (AMD EPYC, Intel Xeon).", "rev-vdW-DF2 single point on a slab in our DFT code, with a search for lower electronic states, 4 runs (84 to 89 atoms): 19 to 446 s each on 16 vCPUs (AMD EPYC, Intel Xeon).", "a search for a fragment's poses with the learned potential PET-MAD (89 atoms): 406 s on 16 vCPUs (Intel Xeon).", "r²SCAN+rVV10 single point on a slab in our DFT code, with a search for lower electronic states, 2 runs (84 to 89 atoms): 125 to 135 s each on 16 vCPUs (AMD EPYC).", "optB88-vdW single point on a slab in our DFT code, with a search for lower electronic states, 2 runs (84 to 89 atoms): 71 to 83 s each on 16 vCPUs (Intel Xeon).", "RPBE single point on a slab in our DFT code, with a search for lower electronic states, 2 runs (84 to 89 atoms): 28 to 77 s each on 16 vCPUs (AMD EPYC, Intel Xeon).", "rev-vdW-DF2 force constants of an adsorbate by finite differences in our DFT code (89 atoms): 362 s on 16 vCPUs (AMD EPYC)."]}